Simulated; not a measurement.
{"formula": "C12H30N2O14", "space_group": "P-1", "property": "Bader charges", "method": {"name": "r²SCAN+rVV10, with Bader's analysis of the density", "program": "our DFT code", "known_error": "In our tests on over 100 crystals, our DFT code's and VASP's mean charges of an element differed by 0.01 e in the median, and by about 0.3 e at most, in perchlorates, where our DFT code's match a calculation with all the electrons."}, "notes": ["Sites are numbered by element in the order of the structure's list, and are given only where an element's atoms differ by 0.05 e or more.", "A Bader charge is not an oxidation state: in a salt it's usually smaller, and in an alloy it also counts how the atoms share the space.", "Our own script averages the atoms' charges, and gives any maximum of the density on a bond between two like atoms of a non-metal or metalloid to those atoms.", "The remaining notes are on the crystal's structure and ground state.", "In a crystal of molecules, the gap in r²SCAN+rVV10 was typically 35 to 45% narrower than by G₀W₀ in our tests."], "structure": {"cell": {"a": 7.291, "b": 7.565, "c": 9.474, "alpha": 73.29, "beta": 69.88, "gamma": 87.57}, "sites": [["C", "2i", 0.03, 0.1108, 0.2609], ["C", "2i", 0.0404, 0.726, 0.6798], ["C", "2i", 0.0763, 0.1314, 0.8084], ["C", "2i", 0.2507, 0.2019, 0.8306], ["C", "2i", 0.2556, 0.648, 0.4576], ["C", "2i", 0.4086, 0.726, 0.2988], ["H", "2i", 0.0548, 0.875, 0.0886], ["H", "2i", 0.0582, 0.0007, 0.3544], ["H", "2i", 0.0516, 0.2271, 0.7054], ["H", "2i", 0.0794, 0.3315, 0.3419], ["H", "2i", 0.0844, 0.6191, 0.7658], ["H", "2i", 0.1264, 0.6, 0.441], ["H", "2i", 0.1683, 0.1524, 0.1616], ["H", "2i", 0.2179, 0.3263, 0.8698], ["H", "2i", 0.2931, 0.0962, 0.9183], ["H", "2i", 0.308, 0.5294, 0.5289], ["H", "2i", 0.3108, 0.0148, 0.4735], ["H", "2i", 0.3664, 0.8567, 0.2344], ["H", "2i", 0.3743, 0.1611, 0.5399], ["H", "2i", 0.4243, 0.6277, 0.2311], ["H", "2i", 0.4888, 0.2495, 0.3079], ["O", "2i", 0.1144, 0.9547, 0.7846], ["O", "2i", 0.2024, 0.7869, 0.5359], ["O", "2i", 0.2687, 0.5725, 0.0365], ["O", "2i", 0.3462, 0.1462, 0.4495], ["O", "2i", 0.4113, 0.6458, 0.7844], ["O", "2i", 0.4094, 0.2444, 0.6838], ["O", "2i", 0.4684, 0.8178, 0.9176], ["N", "2i", 0.3816, 0.6818, 0.9205]], "relaxed_in": "r²SCAN+rVV10", "starting_structure": "a measured one from the Crystallography Open Database"}, "values": {"mean_charges_e": {"C": 0.49, "H": 0.17, "O": -0.9, "N": 0.9}, "charges_of_unlike_sites_e": {"H1": 0.04, "H2": 0.04, "H3": 0.01, "H4": 0.04, "H5": 0.05, "H6": 0.01, "H7": 0.04, "H8": 0.05, "H9": 0.05, "H10": 0.06, "H11": 0.64, "H12": 0.05, "H13": 0.64, "H14": 0.07, "H15": 0.67, "O1": -1.12, "O2": -1.14, "O3": -0.49, "O4": -1.26, "O5": -0.69, "O6": -1.14, "O7": -0.49}, "mean_basin_volumes_Å3": {"C": 7.3, "H": 5.3, "O": 14.9, "N": 5.7}}, "ground_state": {"method": "r²SCAN+rVV10", "program": "our DFT code", "energy_above_hull_meV_per_atom": 354, "magnetic_order": "none"}, "notes_on_the_results": {"notes": ["The remaining notes are on the crystal's structure and ground state.", "Its volume ends 7% smaller than in the measured structure from which it began. The calculation leaves out thermal and zero-point expansion."]}, "run_times": {"this_property": ["Our DFT code, r²SCAN+rVV10 single point with Bader charges (58 atoms, 96 k-points): 31 s on 16 vCPUs (AMD EPYC)."]}}